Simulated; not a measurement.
{"formula": "Ca2AlTaO6", "space_group": "P2_1/c", "property": "the electronic and static permittivities, Born charges and optical vibrations at Γ", "method": {"name": "the dielectric response, starting from the crystal as relaxed in r²SCAN+D3", "program": "our DFT code", "run_in": "r²SCAN+D3", "as_run": ["Our DFT code calculated the response to a field and the vibrations at Γ by perturbation theory in r²SCAN+D3, for the relaxed crystal."], "by_quantity": ["birefringence: r²SCAN+D3, of the electrons alone, at long wavelengths; in size", "refractive index: r²SCAN+D3, of the electrons alone, at long wavelengths"], "in_general": "Perturbation theory gives the electronic permittivity and, except in most magnets, the Born charges. Where it can't take the ground state's functional, another stands in. Harmonic vibrations give the ions' part. Against measurements, r²SCAN's electronic permittivity was typically 5% off (HSE06's 2%), at worst 31% high or 66% low, and the top frequency 3%. Across 120 crystals, r²SCAN's static permittivity was typically 4% off below 20, and 21% above. Our DFT code gives the electrons' response and force constants. A repeat uses VASP. Our own scripts take slopes where runs give only forces or Berry phases, impose symmetry and sum rules, find the modes, and apply Gonze and Lee's formulas."}, "notes": ["Our DFT code calculated the response to a field and the vibrations at Γ by perturbation theory in r²SCAN+D3, for the relaxed crystal."], "structure": {"cell": {"a": 5.345, "b": 5.406, "c": 9.269, "beta": 125.07}, "sites": [["Ca", "4e", 0.2414, 0.0361, 0.749], ["Al", "2a", 0, 0, 0], ["Ta", "2d", 0.5, 0, 0.5], ["O", "4e", 0.1696, 0.2171, 0.4625], ["O", "4e", 0.2449, 0.7084, 0.4619], ["O", "4e", 0.3175, 0.0162, 0.2449]], "relaxed_in": "r²SCAN+D3", "starting_structure": "a calculated one from the Open Quantum Materials Database"}, "values": {"electronic_permittivity": 4.0, "static_permittivity": 20.4, "refractive_index": 2.0, "birefringence": 0.015, "lowest_optical_vibration_at_Γ_in_cm⁻¹": 108, "highest_vibration_at_Γ_without_the_longitudinal_shift_in_cm⁻¹": 860, "highest_vibration_at_Γ_with_the_longitudinal_shift_in_cm⁻¹": 860}, "notes_on_the_results": {"notes": ["Electronic permittivity ε∞, with the ions held: 4.00 along b, and from 3.97 to 4.03 in the plane of a and c, with a mean of 4.00. Well below the gap and above the vibrations, the mean gives a refractive index of 2.000, and the birefringence is 0.015.", "Born charges in e, as means over directions: Ca +2.46, Al +3.80, Ta +6.05, O1 −2.45 (principal values −3.65, −1.86 and −1.84), O2 −2.47 (principal values −3.73, −1.85 and −1.81), O3 −2.46 (principal values −3.69, −1.94 and −1.76).", "Static permittivity, with the ions free and the cell held: 20.8 along b, and from 19.4 to 21.0 in the plane of a and c, with a mean of 20.4. Of the 16.4 that the ions add to the mean, 2.63 comes from the vibration at 276 cm⁻¹ (kinetic energy 62% O and 32% Ta), 2.44 from that at 275 cm⁻¹ (62% O and 30% Ta) and 2.32 from that at 285 cm⁻¹ (69% O and 23% Ta). The lowest vibration that adds 0.1 or more is at 112 cm⁻¹ (70% Ta and 23% Ca), and adds 0.10. The polar vibrations' mean frequency, weighted by what each adds and taken over inverse squares, is 256 cm⁻¹.", "Optical vibrations at Γ, without the longitudinal shift, run from 108 to 860 cm⁻¹, and number 57. The lowest one's kinetic energy is 69% Ta, 19% Ca and 11% O, and the highest one's 100% O. With the field that a long polar wave brings, the polar vibrations reach 803 cm⁻¹ at most, so the highest frequency is still the 860 of one that isn't polar."]}, "run_times": {"this_calculation": ["Our DFT code, r²SCAN+D3 DFPT Γ-point phonons, permittivity and Born charges with their ground state (20 atoms, 36 k-points, further k-points of its own for the field's response): 25 s on 16 vCPUs (AMD EPYC)."]}}